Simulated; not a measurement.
{"formula": "Y2Pd4InSn3", "space_group": "P-4m2", "property": "Mössbauer parameters", "of": {"nucleus": "119Sn"}, "method": {"name": "r²SCAN", "program": "dft", "known_error": "In our tests its isomer shifts missed 27 measured ones by 0.12 mm/s on average, and its splittings were typically a quarter off, and too large for tin(II)."}, "notes": ["The parameters are for atoms at rest. Velocities are for the γ ray of 23.87 keV. The splitting has the sign of eQVzz, for the excited level's tabulated quadrupole moment Q of −132 mb (Stone, IAEA, INDC(NDS)-0833, 2021). A site's number counts its element's sites in the structure's order.", "The isomer shift is against CaSnO₃ or SnO₂, from the density at the nucleus by a straight line that is fitted to the measured shifts of 27 sites. How well it ranks similar crystals hasn't been tested.", "Spin–orbit coupling is left out, which can move the gradients at and beside In and Sn. In our tests it moved some heavy elements' by next to nothing, and Bi's in Bi₂Se₃ by over half.", "Where the asymmetry is near 1, the signs and Vzz's axis say little."], "values": {"sites": {"Sn1": {"isomer_shift_mm_per_s": 1.62, "quadrupole_splitting_mm_per_s": 0.45, "Vzz_1e21_V_per_m2": -5.43, "asymmetry": 0, "Vzz_axis": "along c"}, "Sn2": {"isomer_shift_mm_per_s": 1.63, "quadrupole_splitting_mm_per_s": 0.1, "Vzz_1e21_V_per_m2": -1.1, "asymmetry": 0.82, "Vzz_axis": "along c (towards a neighbouring Pd)"}}, "mean_isomer_shift_mm_per_s": 1.63}, "structure": {"cell": {"a": 4.404, "c": 11.085}, "sites": [["Y", "2g", 0, 0.5, 0.2441], ["Pd", "1a", 0, 0, 0], ["Pd", "1b", 0.5, 0.5, 0], ["Pd", "2g", 0, 0.5, 0.6392], ["In", "1c", 0.5, 0.5, 0.5], ["Sn", "1d", 0, 0, 0.5], ["Sn", "2g", 0, 0.5, 0.8691]], "relaxed_in": "r²SCAN", "starting_structure": "a guess, made by putting other elements into a known structure and scaling its cell"}, "ground_state": {"method": "r²SCAN", "program": "dft", "energy_above_hull_meV_per_atom": 69, "magnetic_order": "none"}, "notes_on_the_results": {"notes": ["By Löwdin's projections, Sn1's valence shell holds 1.28 s and 2.88 p electrons, of which the p orbital along the axis of Vzz holds 1.06 electrons, and the two across it 0.91 each on average; Sn2's valence shell holds 1.36 s and 3.00 p electrons, of which the p orbital along the axis of Vzz holds 0.96 electrons, and the two across it 1.02 each on average. These counts move charge from anions to cations, so they compare only between sites with like neighbours, and to about 0.03 electron. In our tests an imbalance of under 0.2 electron followed the gradient poorly. In a few test crystals an s electron was worth about +3.6 mm/s of shift, and a p electron −0.4."]}, "run_times": {"this_property": ["r²SCAN single point with electric field gradients (10 atoms, 1,960 k-points): 24 s on 16 vCPUs (AMD EPYC).", "r²SCAN single point with electric field gradients (10 atoms, 800 k-points): 58 s on 4 vCPUs (AMD EPYC).", "r²SCAN single point (10 atoms, 384 k-points): 49 s on 4 vCPUs (AMD EPYC).", "Together these used 14 vCPU-minutes."]}}